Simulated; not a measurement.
{"formula": "Mg3CrPt12", "space_group": "P4/mmm", "property": "magnetic ground state among collinear orders", "method": {"name": "r²SCAN", "program": "dft", "known_error": "On metals of V to Ni other than oxides and halides in our tests, it told rightly whether a magnet has a net moment or is an antiferromagnet in 82 of 96, made strong magnets' net moments 14% too large on average, and gave moments to 13 of 22 that have no magnetic order. Its competing phases and elements may have used any of our builds. Put on one zero, their energies agreed within 0.13 meV per atom in nine of ten, but about one magnetic run in fifty ended in another state."}, "notes": ["The moments are spins alone, and a site's is that within a sphere whose radius is about 0.4 of its atom's shortest bond.", "The values with spin–orbit coupling rest on a further run, with no atom moved and the spins started along c. All the others leave it out.", "Plain r²SCAN's moments in the antiferromagnetic metals that we tested were about right where the measured ones are large, but 1 to 2 μB too high where those are about 2 μB or less. Plain r²SCAN also gives moments, small or large, to many metals that have no magnetic order."], "caution": "Some of these results are doubtful; see the notes after them.", "values": {"magnetic_order": "antiferromagnetic", "kind_of_order_is_decided_in_this_method": true, "net_moment_μB_per_formula_unit": 0.0, "site_moments_μB": {"Cr": [3.06, -3.06]}, "with_spin_orbit": {"sizes_of_spin_moments_μB": {"Cr": 3.05}}, "without_it_on_the_same_k_points": {"sizes_of_spin_moments_μB": {"Cr": 3.06}}, "list_of_orders": [{"order": "spins opposed in 3/4 of the Cr–Cr pairs at 3.92 Å and none at 15.71 Å", "energy_meV_per_magnetic_atom": -14.7}, {"order": "the ground state's order (spins opposed in half of the Cr–Cr pairs at 3.92 Å and none at 15.71 Å)", "energy_meV_per_magnetic_atom": -7.1}, {"order": "spins opposed in half of the Cr–Cr pairs at 3.92 Å and all at 15.71 Å", "energy_meV_per_magnetic_atom": -6.3}, {"order": "parallel spins", "energy_meV_per_magnetic_atom": 0}, {"order": "spins opposed in all of the Cr–Cr pairs at 3.92 Å and none at 15.71 Å", "energy_meV_per_magnetic_atom": 28}]}, "structure": {"cell": {"a": 3.925, "c": 15.649}, "sites": [["Mg", "1a", 0, 0, 0], ["Mg", "2g", 0, 0, 0.2498], ["Cr", "1b", 0, 0, 0.5], ["Pt", "1c", 0.5, 0.5, 0], ["Pt", "1d", 0.5, 0.5, 0.5], ["Pt", "2h", 0.5, 0.5, 0.2516], ["Pt", "4i", 0, 0.5, 0.1254], ["Pt", "4i", 0, 0.5, 0.3779]], "relaxed_in": "r²SCAN", "starting_structure": "a calculated one from the Alexandria database"}, "ground_state": {"method": "r²SCAN", "program": "dft", "energy_above_hull_meV_per_atom": 0}, "notes_on_the_results": {"notes": ["By their coarse meshes of k-points, the list's energies can be several meV off.", "Spins are opposed in half of the Cr–Cr pairs at 3.93 Å and in all at 5.55 Å. The spins form alternating (100) layers, 3.9 Å apart.", "No state is clearly lower than this one, of those found from seven collinear starts. The list's distances and energies, per Cr, are from rougher runs with fewer k-points, on the structure relaxed from parallel spins. With the two compared states relaxed and with the full k-points, this state lies 14.6 meV per Cr below parallel spins. The list leaves out further states, from +5.8 up.", "By our own fit to the orders' energies, the couplings compete. So a non-collinear order, which this search leaves out, is likely to be lower."]}}